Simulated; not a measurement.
{"formula": "C17H12N2O4", "space_group": "P-1", "property": "electric field gradients and quadrupole couplings", "method": {"name": "r²SCAN+rVV10", "program": "dft", "known_error": "In our tests on 74 crystals, 83 quadrupole couplings of various elements lay typically 10% from the measured ones, and within 25% four times in five, though small ones can be far off."}, "notes": ["The gradients are for atoms at rest. Vzz is the tensor's principal value of largest size. A coupling is the size of eQVzz/h, for the isotope's tabulated quadrupole moment Q (Stone, IAEA, INDC(NDS)-0833, 2021). A site's number counts its element's sites in the structure's order.", "Our tests had no ²H, and no ¹⁴N in a molecule. Where water or a CH₃, NH₃ or NH₄ group turns, a measured coupling is an average, and can be far smaller.", "The remaining notes are on the crystal's structure and ground state.", "In a crystal of molecules, the gap in r²SCAN+rVV10 was typically 35 to 45% narrower than by G₀W₀ in our tests."], "caution": "Some of these results are doubtful; see the notes after them.", "structure": {"cell": {"a": 7.549, "b": 8.032, "c": 12.155, "alpha": 95.17, "beta": 104.26, "gamma": 103.63}, "sites": [["C", "2i", 0.0148, 0.236, 0.0149], ["C", "2i", 0.0292, 0.1718, 0.8218], ["C", "2i", 0.0676, 0.7789, 0.1028], ["C", "2i", 0.1889, 0.2029, 0.0582], ["C", "2i", 0.2043, 0.139, 0.8641], ["C", "2i", 0.2357, 0.884, 0.5627], ["C", "2i", 0.2326, 0.4112, 0.5825], ["C", "2i", 0.2636, 0.7663, 0.1549], ["C", "2i", 0.2726, 0.4758, 0.6969], ["C", "2i", 0.2844, 0.155, 0.9819], ["C", "2i", 0.3227, 0.2625, 0.4251], ["C", "2i", 0.3591, 0.3357, 0.5412], ["C", "2i", 0.3781, 0.8093, 0.5242], ["C", "2i", 0.4344, 0.6049, 0.2647], ["C", "2i", 0.4412, 0.467, 0.7747], ["C", "2i", 0.4521, 0.1898, 0.393], ["C", "2i", 0.4686, 0.6727, 0.3817], ["H", "2i", 0.0348, 0.8406, 0.2698], ["H", "2i", 0.1025, 0.4163, 0.522], ["H", "2i", 0.1205, 0.8884, 0.4897], ["H", "2i", 0.1774, 0.8058, 0.6213], ["H", "2i", 0.1749, 0.5328, 0.7288], ["H", "2i", 0.1929, 0.2651, 0.3633], ["H", "2i", 0.2472, 0.2164, 0.1501], ["H", "2i", 0.2802, 0.1016, 0.8055], ["H", "2i", 0.3035, 0.0143, 0.6111], ["H", "2i", 0.4213, 0.1304, 0.0146], ["H", "2i", 0.429, 0.1302, 0.3052], ["H", "2i", 0.4715, 0.5142, 0.8655], ["O", "2i", 0.028, 0.7289, 0.804], ["O", "2i", 0.2236, 0.6593, 0.9434], ["O", "2i", 0.2646, 0.6115, 0.1887], ["O", "2i", 0.402, 0.8874, 0.1731], ["N", "2i", 0.085, 0.7137, 0.9051], ["N", "2i", 0.3397, 0.7438, 0.4148]], "relaxed_in": "r²SCAN+rVV10", "starting_structure": "a measured one from the Crystallography Open Database"}, "values": {"sites": {"C1": {"Vzz_1e21_V_per_m2": -2.73, "asymmetry": 0.91}, "C2": {"Vzz_1e21_V_per_m2": 2.92, "asymmetry": 0.27}, "C3": {"Vzz_1e21_V_per_m2": 2.28, "asymmetry": 0.57}, "C4": {"Vzz_1e21_V_per_m2": 3.33, "asymmetry": 0.27}, "C5": {"Vzz_1e21_V_per_m2": 3.93, "asymmetry": 0.1}, "C6": {"Vzz_1e21_V_per_m2": 0.66, "asymmetry": 0.62}, "C7": {"Vzz_1e21_V_per_m2": 2.69, "asymmetry": 0.34}, "C8": {"Vzz_1e21_V_per_m2": -3.43, "asymmetry": 0.97}, "C9": {"Vzz_1e21_V_per_m2": 3.05, "asymmetry": 0.24}, "C10": {"Vzz_1e21_V_per_m2": 3.13, "asymmetry": 0.11}, "C11": {"Vzz_1e21_V_per_m2": 3.62, "asymmetry": 0.23}, "C12": {"Vzz_1e21_V_per_m2": 2.69, "asymmetry": 0.15}, "C13": {"Vzz_1e21_V_per_m2": 3.41, "asymmetry": 0.31}, "C14": {"Vzz_1e21_V_per_m2": -3.59, "asymmetry": 0.91}, "C15": {"Vzz_1e21_V_per_m2": 2.7, "asymmetry": 0.08}, "C16": {"Vzz_1e21_V_per_m2": 2.84, "asymmetry": 0.24}, "C17": {"Vzz_1e21_V_per_m2": 2.07, "asymmetry": 0.72}, "H1": {"Vzz_1e21_V_per_m2": 2.8, "asymmetry": 0.07, "isotope": "2H", "quadrupole_coupling_size_MHz": 0.193, "highest_NQR_line_MHz": 0.148}, "H2": {"Vzz_1e21_V_per_m2": 2.9, "asymmetry": 0.07, "isotope": "2H", "quadrupole_coupling_size_MHz": 0.2, "highest_NQR_line_MHz": 0.154}, "H3": {"Vzz_1e21_V_per_m2": 2.85, "asymmetry": 0.02, "isotope": "2H", "quadrupole_coupling_size_MHz": 0.197, "highest_NQR_line_MHz": 0.149}, "H4": {"Vzz_1e21_V_per_m2": 2.74, "asymmetry": 0.03, "isotope": "2H", "quadrupole_coupling_size_MHz": 0.189, "highest_NQR_line_MHz": 0.143}, "H5": {"Vzz_1e21_V_per_m2": 2.83, "asymmetry": 0.06, "isotope": "2H", "quadrupole_coupling_size_MHz": 0.195, "highest_NQR_line_MHz": 0.149}, "H6": {"Vzz_1e21_V_per_m2": 2.81, "asymmetry": 0.05, "isotope": "2H", "quadrupole_coupling_size_MHz": 0.194, "highest_NQR_line_MHz": 0.148}, "H7": {"Vzz_1e21_V_per_m2": 2.89, "asymmetry": 0.04, "isotope": "2H", "quadrupole_coupling_size_MHz": 0.2, "highest_NQR_line_MHz": 0.152}, "H8": {"Vzz_1e21_V_per_m2": 2.82, "asymmetry": 0.04, "isotope": "2H", "quadrupole_coupling_size_MHz": 0.195, "highest_NQR_line_MHz": 0.148}, "H9": {"Vzz_1e21_V_per_m2": 2.79, "asymmetry": 0.03, "isotope": "2H", "quadrupole_coupling_size_MHz": 0.193, "highest_NQR_line_MHz": 0.146}, "H10": {"Vzz_1e21_V_per_m2": 2.86, "asymmetry": 0.06, "isotope": "2H", "quadrupole_coupling_size_MHz": 0.198, "highest_NQR_line_MHz": 0.151}, "H11": {"Vzz_1e21_V_per_m2": 2.82, "asymmetry": 0.07, "isotope": "2H", "quadrupole_coupling_size_MHz": 0.195, "highest_NQR_line_MHz": 0.15}, "H12": {"Vzz_1e21_V_per_m2": 2.88, "asymmetry": 0.05, "isotope": "2H", "quadrupole_coupling_size_MHz": 0.199, "highest_NQR_line_MHz": 0.152}, "O1": {"Vzz_1e21_V_per_m2": -22.0, "asymmetry": 0.68, "isotope": "17O", "quadrupole_coupling_size_MHz": 13.6, "highest_NQR_line_MHz": 3.79}, "O2": {"Vzz_1e21_V_per_m2": -21.7, "asymmetry": 0.7, "isotope": "17O", "quadrupole_coupling_size_MHz": 13.5, "highest_NQR_line_MHz": 3.74}, "O3": {"Vzz_1e21_V_per_m2": 16.0, "asymmetry": 0.57, "isotope": "17O", "quadrupole_coupling_size_MHz": 9.89, "highest_NQR_line_MHz": 2.81}, "O4": {"Vzz_1e21_V_per_m2": -14.3, "asymmetry": 0.01, "isotope": "17O", "quadrupole_coupling_size_MHz": 8.83, "highest_NQR_line_MHz": 2.65}, "N1": {"Vzz_1e21_V_per_m2": -2.43, "asymmetry": 0.11, "Vzz_axis": "at 62° to its shortest bond (to O)", "isotope": "14N", "quadrupole_coupling_size_MHz": 1.2, "highest_NQR_line_MHz": 0.933}, "N2": {"Vzz_1e21_V_per_m2": -9.13, "asymmetry": 0.13, "Vzz_axis": "at 56° to its shortest bond (to C)", "isotope": "14N", "quadrupole_coupling_size_MHz": 4.51, "highest_NQR_line_MHz": 3.53}}}, "ground_state": {"method": "r²SCAN+rVV10", "program": "dft", "energy_above_hull_meV_per_atom": 322, "magnetic_order": "none"}, "notes_on_the_results": {"notes": ["By Löwdin's projections, N1's p orbital along the axis of Vzz holds 1.13 electrons, and the two across it 1.06 each on average; N2's p orbital along the axis of Vzz holds 1.61 electrons, and the two across it 1.16 each on average. These counts move charge from anions to cations, so they compare only between sites with like neighbours, and to about 0.03 electron. In our tests such counts followed large changes of a gradient, but not always those of about 10%.", "Where the asymmetry is near 1, Vzz's sign and axis say little.", "The remaining notes are on the crystal's structure and ground state.", "Its volume ends 5% smaller than in the measured structure from which it began. The calculation leaves out thermal and zero-point expansion."]}, "run_times": {"this_property": ["r²SCAN+rVV10 single point with electric field gradients (70 atoms, 75 k-points): 35 s on 16 vCPUs (Intel Xeon).", "r²SCAN+rVV10 single point (70 atoms, 75 k-points): 90 s on 16 vCPUs (Intel Xeon).", "Together these used 33 vCPU-minutes."]}}